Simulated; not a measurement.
{"formula": "Ba2Bi2O5", "space_group": "P2_1/c", "property": "dielectric response", "method": {"name": "r²SCAN perturbation theory, at 0 K", "program": "dft", "known_error": "In our tests of r²SCAN on salts of Pb or Bi, without spin–orbit coupling, the static permittivity was typically 17% from the measured one and up to 68% (12 crystals), and no electronic permittivity under 10 was compared with a measurement."}, "notes": ["The indices and the reflectance, at normal incidence, hold well below the gap and above the vibrations, and the polarisability is by Clausius and Mossotti's relation. A single permittivity is a mean over directions, and the single index and the reflectance follow from the mean electronic permittivity. The principal indices are listed lowest first, and the birefringence is their spread.", "Tensors have x along a and y in the plane of a and b, and a Born tensor is that of the atom at its site's listed position, with a row for each direction of the field. An element's sites are numbered in the structure's order.", "The listed frequencies are harmonic, at Γ and transverse, with each degenerate set given once. Stability away from Γ wasn't calculated.", "The remaining notes are on the crystal's structure and ground state.", "With spin–orbit coupling a gap in r²SCAN is usually too narrow, so it needn't be nearer the real one than the gap without."], "values": {"static_permittivity": 36.8, "electronic_permittivity": 4.76, "ionic_permittivity": 32.0, "refractive_index": 2.18, "principal_refractive_indices": [2.099, 2.156, 2.285], "birefringence": 0.186, "reflectance_below_the_gap": 0.138, "electronic_polarisability_Å3_per_formula_unit": 22.5, "static_permittivity_tensor": [[30.5, 0, -23.9], [0, 25.3, 0], [-23.9, 0, 54.5]], "electronic_permittivity_tensor": [[4.53, 0, -0.3], [0, 4.65, 0], [-0.3, 0, 5.09]], "born_charges_e": [{"site": "Ba", "mean": 2.84, "tensor": [[3.1, 0.03, 0.19], [0.14, 2.95, 0.12], [0.15, 0.06, 2.46]]}, {"site": "Bi", "mean": 3.51, "tensor": [[3.0, 0.14, -0.92], [0.88, 3.46, -0.7], [-1.1, -0.57, 4.06]]}, {"site": "O1", "mean": -2.79, "tensor": [[-2.71, 0.93, 1.28], [0.86, -2.28, -0.99], [1.1, -0.96, -3.4]]}, {"site": "O2", "mean": -2.58, "tensor": [[-2.25, 0.1, 0.21], [0.21, -2.47, 0.93], [0.29, 0.86, -3.03]]}, {"site": "O3", "mean": -2.36, "tensor": [[-2.49, -0.69, -0.12], [-0.65, -2.8, -0.13], [0.11, 0.2, -1.78]]}], "infrared_active_frequencies_cm-1": [42, 52, 62, 81, 86, 91, 97, 117, 118, 142, 146, 157, 162, 175, 192, 197, 238, 282, 295, 320, 330, 410, 455, 492, 515, 580, 581], "permittivity_that_each_adds": [0.22, 12.2, 0.26, 0.13, 0.74, 5.06, 1.28, 0.81, 1.11, 0.34, 0.64, 0.6, 1.48, 1.24, 0.33, 3.34, 0.13, 0.58, 0.06, 0.26, 0.13, 0.11, 0.25, 0.27, 0.3, 0.08, 0.08], "other_optical_frequencies_cm-1": [50, 69, 77, 78, 82, 103, 106, 108, 113, 121, 137, 141, 147, 172, 236, 255, 257, 311, 323, 344, 483, 501, 586, 596], "highest_polar_longitudinal_frequency_cm-1": 625}, "structure": {"cell": {"a": 7.415, "b": 7.545, "c": 6.166, "beta": 100.36}, "sites": [["Ba", "4e", 0.3662, 0.0758, 0.2245], ["Bi", "4e", 0.1295, 0.6199, 0.2298], ["O", "2a", 0, 0, 0], ["O", "4e", 0.3091, 0.7316, 0.961], ["O", "4e", 0.3139, 0.0875, 0.7569]], "relaxed_in": "r²SCAN", "starting_structure": "a calculated one from the Materials Project"}, "ground_state": {"method": "r²SCAN", "program": "dft", "energy_above_hull_meV_per_atom": 0, "magnetic_order": "none"}, "notes_on_the_results": {"notes": ["Of the 32.0 that the ions add to the mean permittivity, 12.2 comes from the vibration at 52 cm⁻¹ (kinetic energy 37% Bi, 36% Ba and 27% O), 5.06 from that at 91 cm⁻¹ (46% Ba, 34% O and 20% Bi) and 3.34 from that at 197 cm⁻¹ (89% O). The lowest vibration that adds 0.1 or more is at 42 cm⁻¹ (47% Bi and 45% Ba), and adds 0.22. The polar vibrations' mean frequency, weighted by what each adds and taken over inverse squares, is 73 cm⁻¹.", "The lowest optical vibration's kinetic energy is 47% Bi and 45% Ba, and the highest one's 95% O.", "The structure's symmetry forbids piezoelectricity.", "The remaining notes are on the crystal's structure and ground state.", "Without spin–orbit coupling, a wide gap in r²SCAN of an oxide of Bi is typically within about 10% of the measured edge of absorption."]}, "run_times": {"this_property": ["r²SCAN DFPT Γ-point phonons, permittivity and Born charges with their ground state (18 atoms, 48 k-points, 288-point k-mesh for the field's response in a reduced basis): 22 min on 16 vCPUs (AMD EPYC)."]}}